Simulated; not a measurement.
{"formula": "Ba2La3Si3O12F", "space_group": "P6_3/m", "property": "relaxed structure and formation energy", "method": {"name": "r²SCAN", "program": "dft", "known_error": "On oxides and halides in our tests, it missed measured formation enthalpies by 0.07 eV per atom and volumes by 1% on average. Its competing phases and elements may have used any of our builds. Put on one zero, their energies agreed within 0.13 meV per atom in nine of ten, but about one magnetic run in fifty ended in another state."}, "notes": ["A learned potential took the relaxation's first steps, and DFT finished it. No distortion of lower symmetry was looked for, except any that an order of spins or orbitals brings, so the crystal may be unstable against one.", "The hull is built from a list of measured and predicted phases of these elements, in the same method. Most of those were relaxed by a learned potential and then loosely by DFT, which in a few left the potential's cell as it was.", "A label such as O1 counts that element's sites, in the structure's order.", "The gap in r²SCAN is typically 20 to 30% too narrow, by our tests."], "values": {"formation_energy_eV_per_atom": -3.538, "energy_above_hull_meV_per_atom": 0, "cohesive_energy_eV_per_atom": 6.63, "band_gap_eV": 5.35, "gap_is_direct": true, "least_direct_gap_eV": 5.35, "density_g_per_cm3": 5.18, "volume_Å3_per_atom": 15.06, "magnetic_order": "none", "dimensions_of_bonding": 3, "is_polar": false, "nearest_neighbours_Å": {"Si–O": 1.62, "La–O": 2.37, "La–F": 2.52, "Ba–O": 2.67}, "neighbours": {"Ba": "9 O (3 at 2.67, 3 at 2.79 and 3 at 3.04 Å)", "La": "6 O at 2.37 to 2.56 Å and 1 F at 2.52 Å [distorted LaO₆F pentagonal bipyramid]", "Si": "4 O (1 at 1.62, 1 at 1.63 and 2 at 1.64 Å) [SiO₄ tetrahedron, angles 104 to 112°]", "O1 and O2": "1 Si at 1.62 to 1.63 Å, 1 La at 2.37 to 2.49 Å and 2 Ba at 2.67 to 2.79 Å", "O3": "1 Si at 1.64 Å, 2 La at 2.52 and 2.56 Å and 1 Ba at 3.04 Å", "F": "3 La at 2.52 Å"}, "shortest_distances_of_other_pairs_Å": {"La–Si": 3.22, "Ba–Si": 3.5, "Ba–Ba": 3.65}, "lowest_mixture_of_other_formulas": [{"formula": "BaLa4Si3O13", "space_group": "P6_3", "share_of_atoms": 0.75, "formation_energy_eV_per_atom": -3.543, "structure_is_by_analogy": true}, {"formula": "BaSiO3", "space_group": "C2/c", "share_of_atoms": 0.179, "formation_energy_eV_per_atom": -3.243, "structure_is_from": "the Materials Project"}, {"formula": "BaF2", "space_group": "Fm-3m", "share_of_atoms": 0.071, "formation_energy_eV_per_atom": -4.183, "structure_is_from": "the Materials Project"}], "energy_above_that_mixture_meV_per_atom": -4}, "structure": {"cell": {"a": 9.937, "c": 7.395}, "sites": [["Ba", "4f", "1/3", "2/3", 0.0029], ["La", "6h", 0.2566, 0.0071, 0.25], ["Si", "6h", 0.0193, 0.638, 0.25], ["O", "6h", 0.0906, 0.5211, 0.25], ["O", "6h", 0.457, 0.2882, 0.25], ["O", "12i", 0.0866, 0.7555, 0.0752], ["F", "2a", 0, 0, 0.25]], "relaxed_in": "r²SCAN", "before_relaxation": {"source": "a calculated one from the Open Quantum Materials Database", "space_group": "P6_3/m", "cell": {"a": 9.876, "c": 7.345}, "sites": [["Ba", "4f", "1/3", "2/3", 0.0039], ["La", "6h", 0.256, 0.0081, 0.25], ["Si", "6h", 0.0198, 0.6382, 0.25], ["O", "6h", 0.0907, 0.5191, 0.25], ["O", "6h", 0.4574, 0.287, 0.25], ["O", "12i", 0.0883, 0.7572, 0.073], ["F", "2a", 0, 0, 0.25]]}}, "notes_on_the_results": {"notes": ["Through its 9 O, Ba shares faces with 2 Ba, edges with 6 La and 3 Si, and corners with 3 Si. Through its 6 O and 1 F, La shares edges with 4 Ba and 1 Si, and corners with 6 La and 4 Si. Through its 4 O, Si shares edges with 2 Ba and 1 La, and corners with 2 Ba and 4 La.", "The formation energy is relative to bcc Ba, double hcp La, diamond Si, O₂ molecules and F₂ molecules.", "Another structure of this formula, one from the Materials Project in space group P1, lies 5 meV per atom above the crystal, which counts as a tie, and has nearly the same volume.", "No moments survive from a start with parallel spins.", "The band gap is direct, at Γ."]}, "run_times": {"relaxation_and_ground_state": ["The learned potential PET-MAD, first guess at the structure, which DFT may not use (42 atoms): 11 s on 4 vCPUs (AMD EPYC).", "r²SCAN single point, 2 runs (42 atoms): 12 s (3×3×3 k-mesh, spin-polarised) and 12 s (80 k-points) on 16 vCPUs (AMD EPYC).", "r²SCAN relaxation (42 atoms, 3×3×3 k-mesh, 6 steps): 15 s on 16 vCPUs (AMD EPYC).", "r²SCAN single point with band energies, 2 runs (42 atoms, 3×3×3 k-mesh): 9 s (bands at 3 k-points) and 29 s (bands at 48 k-points) on 16 vCPUs (AMD EPYC).", "Together these used 21 vCPU-minutes."]}}